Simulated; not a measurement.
{"material": "amorphous SiO₂/largely crystalline HfO₂ with an oxide layer of 75% Ce and 25% Ac", "family": "dipole layers between amorphous silica and largely crystalline hafnia", "design": {"dopant": "Ac", "codopant": "Ce", "share": 75}, "added_cations_1e14_per_cm2": {"Ac": 1.81, "Ce": 5.44}, "method": "Learned potentials made this structure. NEP89 quenched the two films, and PET-MAD relaxed them, and then, with every mass set to 25 u, melted the middle of the stack at 5000 K, held it at 3200 K for 4.5 ps, cooled it to 1400 K in 9 ps and then to 100 K, and relaxed it. r²SCAN at 500 eV (PAW, Γ point, dipole correction) then relaxed it for up to 12 steps, towards 0.12 eV/Å. Atoms tagged 0 stayed where the potentials put them, and those tagged 2 moved as one body. The undoped stacks' and crystalline oxides' values were calculated beforehand in the DFT code, with the same PAW files. A threshold shift is the vacuum step of a blank, which is the same stack with a layer of HfO₂, less this stack's.", "check_against_measurements": "This method missed its check: for six elements, differences between mean shifts were 0.32 V off, where 0.25 was allowed and predicting no change gives 0.44. That supports a large change's direction, and not its size. The other quantities are unchecked. No measured shift was compared for Ac. No measured shift was compared for Ce.", "limits": "There is no silicon channel, gate metal or fixed charge, and the layer was put at the interface by hand. The potentials have no explicit long-range electrostatics. PET-MAD's energies favour large dipoles more than r²SCAN's do, so it probably exaggerates differences between layers. The slab's free faces can set its gap. The melt's height is fixed by an assumed volume for each oxide, which the added thickness mostly repeats.", "note": "This is one small glass. Its step scatters from glass to glass by 0.6 to 1.2 V, depending on the layer, so only the mean of many is a prediction. A state's shares are as the DFT code divides it among the atoms, and another division would give other shares.", "zero_of_the_shifts": "The blank only adds HfO₂ to HfO₂, which should shift nothing, yet its vacuum step lies 0.26 ± 0.05 V from that of the stack with no layer, for an unknown cause. So the zero of these shifts is unsure by about that much, and those from the blank were mostly more negative than the measured ones.", "threshold_shift_of_all_cells_V": {"mean": -0.595, "standard_error": 0.069, "cells": 121, "mean_from_the_stack_with_no_layer": -0.328}, "r2SCAN": {"vacuum_step_hafnia_less_silica_eV": -0.845, "slab_gap_eV": 1.086, "highest_filled_state_shares": {"Si": 0.0, "O": 0.95, "Hf": 0.05, "Ce": 0.0, "Ac": 0.0}, "lowest_empty_state_shares": {"Si": 0.0, "O": 0.05, "Hf": 0.0, "Ce": 0.95, "Ac": 0.0}, "threshold_shift_V": -0.699, "largest_force_left_eV_per_angstrom": 0.112, "dopants": {"Ac": {"effective_coordination_number": 6.65, "oxygen_bond_angstrom": 2.566, "share_of_its_oxygens_on_Si": 0.42, "share_of_its_oxygens_on_Hf": 0.58}, "Ce": {"effective_coordination_number": 4.66, "oxygen_bond_angstrom": 2.207, "share_of_its_oxygens_on_Si": 0.33, "share_of_its_oxygens_on_Hf": 0.67}}, "Si_O_Si_bridges": 40, "oxygens_on_one_Si": 16, "O_O_bonds": 0}, "structure_from_the_learned_potentials": {"cell_angstrom": [10.5, 10.5, 29.0], "elements": "Si O Si Si Si O O O O Si O O Si O O O O O Si O O Si O O Si Si O Si O Si O O O O Si O O Si O Si O O O Si Si O Si Si Si O Si O O O Si O O O O O O O O Si O O O O O Si O O Hf O Hf O O O O O O Hf O O O Hf Hf O Hf O O Hf Hf Hf O O Hf O Hf O O Hf Hf Hf O Hf O O O Hf O O Hf Hf Hf O O O O O O Hf O O Hf O O O O O O O O O O Hf O O Hf Hf O O O O O O Ce Ac Ce Ce O O O O Ce Ce O O O Ce Ac O O O O O O", "tags": "00001001110001000001110011011001110110111000011011000011100110111100100022121212221221212222211121112112212222112212212112211122222111111211111111111111111111111111111", "positions_angstrom": [[8.664, 9.329, 6.055], [10.185, 8.838, 5.994], [7.684, 6.596, 5.908], [7.259, 2.282, 8.334], [8.923, 9.415, 10.889], [2.057, 10.131, 5.976], [5.978, 1.662, 7.54], [4.278, 4.524, 12.684], [8.802, 9.919, 14.581], [2.702, 2.313, 8.95], [9.453, 3.037, 5.061], [3.985, 9.291, 7.451], [4.941, 5.082, 6.081], [2.239, 9.602, 10.278], [10.035, 4.465, 7.31], [1.264, 8.725, 8.04], [8.048, 9.364, 7.575], [1.68, 3.224, 8.107], [7.469, 8.053, 8.375], [4.883, 7.458, 15.123], [3.323, 7.517, 9.177], [1.698, 1.913, 18.935], [6.226, 5.941, 5.565], [8.746, 0.332, 5.445], [5.207, 4.346, 9.021], [4.231, 5.69, 11.544], [8.416, 2.32, 7.219], [7.146, 1.421, 11.311], [4.039, 3.185, 9.289], [5.539, 1.998, 5.994], [4.389, 0.881, 5.724], [0.958, 7.341, 10.351], [10.243, 10.288, 10.431], [7.494, 1.464, 9.689], [3.386, 0.126, 6.765], [1.896, 1.719, 10.305], [0.444, 4.895, 9.738], [2.026, 5.938, 5.929], [7.828, 10.413, 11.567], [8.526, 8.646, 13.606], [6.705, 3.744, 8.813], [6.88, 1.986, 5.072], [7.811, 8.13, 5.307], [4.512, 8.522, 8.752], [0.859, 4.606, 8.224], [1.953, 6.118, 16.124], [1.274, 0.244, 10.895], [1.22, 8.806, 6.418], [1.149, 5.82, 10.892], [5.239, 5.306, 10.31], [9.922, 4.499, 5.681], [8.8, 5.603, 5.286], [1.813, 5.718, 7.53], [5.887, 7.891, 8.234], [8.667, 9.723, 16.224], [0.521, 5.418, 12.276], [4.472, 7.225, 11.972], [4.932, 5.23, 7.685], [3.539, 5.602, 5.463], [2.712, 5.382, 10.939], [0.393, 2.965, 13.628], [0.9, 5.006, 5.165], [4.966, 9.42, 10.024], [1.902, 8.259, 9.431], [8.167, 8.373, 9.847], [9.89, 8.758, 16.709], [4.967, 3.49, 5.77], [1.839, 7.519, 5.676], [9.33, 8.533, 12.208], [8.409, 1.913, 5.648], [7.998, 6.759, 7.523], [3.024, 1.074, 8.009], [6.249, 5.255, 22.413], [7.361, 3.506, 22.122], [4.766, 0.133, 19.833], [10.082, 0.003, 21.925], [8.818, 7.266, 14.462], [7.692, 1.756, 23.936], [4.822, 4.663, 15.908], [4.883, 1.753, 23.888], [10.081, 3.498, 21.921], [3.585, 0.003, 23.512], [3.197, 9.426, 19.426], [2.113, 0.002, 22.12], [7.362, 0.008, 22.123], [1.632, 5.13, 18.033], [0.997, 1.752, 22.402], [7.201, 6.34, 16.942], [0.999, 8.753, 22.404], [2.441, 8.754, 23.934], [2.44, 1.755, 23.928], [8.837, 3.503, 23.51], [0.999, 5.252, 22.403], [7.236, 4.933, 18.346], [0.746, 3.258, 18.451], [2.407, 7.135, 18.387], [6.25, 8.757, 22.411], [5.758, 8.815, 20.203], [7.339, 1.662, 18.525], [6.098, 6.259, 19.421], [4.833, 0.006, 21.928], [6.728, 8.206, 18.392], [0.029, 6.86, 15.737], [8.836, 0.005, 23.511], [7.694, 5.254, 23.939], [9.746, 3.349, 19.87], [10.135, 1.754, 23.881], [4.883, 5.254, 23.887], [2.111, 7.003, 22.121], [6.247, 1.756, 22.412], [2.278, 3.538, 16.706], [4.825, 7.797, 17.678], [3.586, 7.002, 23.513], [3.583, 3.503, 23.512], [9.915, 6.86, 19.823], [10.08, 7.002, 21.921], [4.883, 8.752, 23.884], [6.041, 3.32, 18.206], [2.44, 5.253, 23.933], [6.027, 10.376, 18.22], [9.934, 5.007, 15.365], [8.839, 7.003, 23.512], [7.693, 8.759, 23.938], [8.677, 1.732, 19.928], [3.891, 6.376, 16.478], [0.86, 5.264, 20.136], [4.832, 7.003, 21.928], [10.135, 5.251, 23.878], [4.832, 3.503, 21.929], [2.112, 3.505, 22.116], [10.135, 8.748, 23.88], [8.516, 0.634, 17.016], [5.662, 1.111, 11.922], [0.84, 0.588, 15.256], [3.334, 1.926, 18.893], [4.157, 3.16, 17.203], [6.084, 1.585, 20.225], [7.361, 7.006, 22.128], [6.77, 6.852, 14.985], [1.848, 9.82, 14.315], [8.629, 5.126, 19.859], [3.954, 9.88, 13.877], [0.662, 8.466, 20.114], [6.9, 8.45, 13.478], [6.783, 5.336, 13.818], [4.874, 1.577, 16.163], [5.723, 3.207, 14.02], [9.012, 4.503, 13.166], [5.143, 9.333, 12.121], [1.386, 9.142, 18.179], [8.58, 3.356, 17.981], [1.491, 0.356, 12.472], [1.11, 0.77, 17.982], [7.686, 2.729, 12.052], [2.196, 3.106, 12.721], [4.826, 9.894, 15.983], [2.832, 9.406, 16.277], [7.434, 2.88, 14.845], [0.966, 1.897, 20.358], [4.025, 7.146, 19.757], [10.338, 2.478, 16.03], [3.465, 2.355, 13.933], [8.444, 8.015, 19.231], [10.473, 6.401, 17.848], [0.957, 8.091, 14.43], [3.688, 5.082, 18.288], [7.22, 8.894, 16.393]]}, "structure_after_r2SCAN": {"cell_angstrom": [10.5, 10.5, 29.0], "elements": "Si O Si Si Si O O O O Si O O Si O O O O O Si O O Si O O Si Si O Si O Si O O O O Si O O Si O Si O O O Si Si O Si Si Si O Si O O O Si O O O O O O O O Si O O O O O Si O O Hf O Hf O O O O O O Hf O O O Hf Hf O Hf O O Hf Hf Hf O O Hf O Hf O O Hf Hf Hf O Hf O O O Hf O O Hf Hf Hf O O O O O O Hf O O Hf O O O O O O O O O O Hf O O Hf Hf O O O O O O Ce Ac Ce Ce O O O O Ce Ce O O O Ce Ac O O O O O O", "tags": "00001001110001000001110011011001110110111000011011000011100110111100100022121212221221212222211121112112212222112212212112211122222111111211111111111111111111111111111", "positions_angstrom": [[8.664, 9.329, 6.055], [10.185, 8.838, 5.994], [7.684, 6.596, 5.908], [7.259, 2.282, 8.334], [8.93, 9.419, 10.872], [2.057, 10.131, 5.976], [5.978, 1.662, 7.54], [4.2, 4.487, 12.643], [8.683, 9.786, 14.557], [2.704, 2.312, 8.951], [9.453, 3.037, 5.061], [3.985, 9.291, 7.451], [4.941, 5.082, 6.081], [2.25, 9.593, 10.255], [10.035, 4.465, 7.31], [1.264, 8.725, 8.04], [8.048, 9.364, 7.575], [1.68, 3.224, 8.107], [7.469, 8.053, 8.375], [4.806, 7.274, 15.04], [3.329, 7.509, 9.16], [1.503, 1.653, 18.776], [6.226, 5.941, 5.565], [8.746, 0.332, 5.445], [5.211, 4.337, 9.015], [4.194, 5.635, 11.497], [8.416, 2.32, 7.219], [7.06, 1.343, 11.253], [4.052, 3.172, 9.286], [5.539, 1.998, 5.994], [4.389, 0.881, 5.724], [0.972, 7.322, 10.356], [10.248, 10.29, 10.41], [7.478, 1.408, 9.655], [3.386, 0.126, 6.765], [1.891, 1.713, 10.298], [0.407, 4.896, 9.732], [2.026, 5.938, 5.929], [7.84, 10.411, 11.564], [8.458, 8.538, 13.541], [6.716, 3.738, 8.818], [6.88, 1.986, 5.072], [7.811, 8.13, 5.307], [4.512, 8.522, 8.752], [0.859, 4.606, 8.224], [1.865, 5.892, 15.945], [1.285, 0.231, 10.877], [1.22, 8.806, 6.418], [1.175, 5.791, 10.873], [5.277, 5.281, 10.318], [9.922, 4.499, 5.681], [8.8, 5.603, 5.286], [1.813, 5.718, 7.53], [5.887, 7.891, 8.234], [8.537, 9.499, 16.181], [0.631, 5.36, 12.289], [4.379, 7.174, 11.938], [4.932, 5.23, 7.685], [3.539, 5.602, 5.463], [2.728, 5.344, 10.784], [0.284, 2.831, 13.449], [0.9, 5.006, 5.165], [4.968, 9.43, 10.003], [1.908, 8.244, 9.425], [8.167, 8.366, 9.843], [9.769, 8.544, 16.637], [4.967, 3.49, 5.77], [1.839, 7.519, 5.676], [9.315, 8.513, 12.175], [8.409, 1.913, 5.648], [7.998, 6.759, 7.523], [3.024, 1.074, 8.009], [6.077, 4.971, 22.282], [7.188, 3.221, 21.992], [4.585, -0.14, 19.728], [9.91, -0.282, 21.794], [8.739, 7.13, 14.349], [7.519, 1.472, 23.806], [4.719, 4.425, 15.814], [4.71, 1.468, 23.758], [9.909, 3.214, 21.79], [3.412, -0.282, 23.381], [3.059, 9.124, 19.32], [1.94, -0.283, 21.989], [7.19, -0.277, 21.992], [1.487, 4.854, 17.868], [0.825, 1.468, 22.271], [7.057, 6.095, 16.834], [0.827, 8.468, 22.274], [2.268, 8.469, 23.803], [2.268, 1.471, 23.797], [8.665, 3.218, 23.379], [0.827, 4.967, 22.272], [7.07, 4.682, 18.234], [0.574, 2.986, 18.269], [2.284, 6.872, 18.205], [6.078, 8.472, 22.28], [5.6, 8.544, 20.096], [7.158, 1.426, 18.439], [5.933, 6.003, 19.299], [4.661, -0.279, 21.798], [6.585, 7.932, 18.331], [-0.043, 6.664, 15.607], [8.664, -0.28, 23.381], [7.521, 4.969, 23.808], [9.594, 3.089, 19.734], [9.962, 1.469, 23.75], [4.711, 4.97, 23.756], [1.939, 6.718, 21.99], [6.074, 1.471, 22.281], [2.145, 3.313, 16.543], [4.682, 7.566, 17.58], [3.413, 6.717, 23.382], [3.41, 3.218, 23.381], [9.782, 6.578, 19.688], [9.908, 6.717, 21.79], [4.711, 8.468, 23.753], [5.866, 3.087, 18.115], [2.268, 4.968, 23.802], [5.858, 10.103, 18.115], [9.824, 4.849, 15.209], [8.667, 6.718, 23.382], [7.521, 8.474, 23.807], [8.498, 1.492, 19.832], [3.786, 6.147, 16.348], [0.722, 4.981, 19.975], [4.66, 6.719, 21.797], [9.963, 4.966, 23.747], [4.66, 3.218, 21.798], [1.94, 3.22, 21.985], [9.963, 8.464, 23.75], [8.343, 0.395, 16.97], [5.587, 0.987, 11.86], [0.747, 0.44, 15.18], [3.144, 1.64, 18.716], [4.004, 2.921, 17.074], [5.893, 1.314, 20.104], [7.189, 6.722, 21.997], [6.702, 6.701, 14.9], [1.777, 9.698, 14.264], [8.481, 4.879, 19.727], [3.908, 9.765, 13.868], [0.556, 8.16, 19.992], [6.832, 8.341, 13.385], [6.713, 5.181, 13.74], [4.822, 1.336, 16.099], [5.731, 3.082, 13.91], [8.959, 4.432, 12.969], [5.068, 9.259, 12.099], [1.233, 8.892, 18.052], [8.407, 3.103, 17.88], [1.51, 0.281, 12.448], [0.88, 0.474, 17.892], [7.479, 2.706, 11.968], [2.159, 3.103, 12.77], [4.742, 9.681, 15.964], [2.726, 9.236, 16.208], [7.517, 2.733, 14.716], [0.806, 1.664, 20.216], [3.837, 6.876, 19.637], [10.004, 2.286, 15.86], [3.535, 2.28, 13.857], [8.329, 7.76, 19.097], [10.368, 6.18, 17.702], [0.868, 7.982, 14.364], [3.528, 4.823, 18.16], [7.104, 8.644, 16.314]]}, "run_times": ["melt and quench of 2 cells with the learned potential PET-MAD, 64 runs (167 atoms): 2,176 to 5,663 s each on 4 vCPUs (AMD EPYC, Intel Xeon).", "r²SCAN relaxation, 126 runs (167 atoms): 623 to 8,731 s each on 16 vCPUs (AMD EPYC, Intel Xeon).", "HSE06 single point, 4 runs (167 atoms): 1,169 to 1,828 s each on 16 vCPUs (AMD EPYC, Intel Xeon).", "r²SCAN relaxation, with no result as it passed its time limit: 21,604 s on 16 vCPUs (Intel Xeon)."]}